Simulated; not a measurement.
{"formula": "C20H14N2", "space_group": "P-1", "property": "electric field gradients and quadrupole couplings", "method": {"name": "r²SCAN+rVV10", "program": "dft", "known_error": "In our tests on 74 crystals, 83 quadrupole couplings of various elements lay typically 10% from the measured ones, and within 25% four times in five, though small ones can be far off."}, "notes": ["The gradients are for atoms at rest. Vzz is the tensor's principal value of largest size. A coupling is the size of eQVzz/h, for the isotope's tabulated quadrupole moment Q (Stone, IAEA, INDC(NDS)-0833, 2021). A site's number counts its element's sites in the structure's order.", "Our tests had no ²H, and no ¹⁴N in a molecule. Where water or a CH₃, NH₃ or NH₄ group turns, a measured coupling is an average, and can be far smaller.", "The remaining notes are on the crystal's structure and ground state.", "In a crystal of molecules, the gap in r²SCAN+rVV10 was typically 35 to 45% narrower than by G₀W₀ in our tests."], "caution": "Some of these results are doubtful; see the notes after them.", "values": {"sites": {"C1": {"Vzz_1e21_V_per_m2": 3.29, "asymmetry": 0.36}, "C2": {"Vzz_1e21_V_per_m2": 3.1, "asymmetry": 0.58}, "C3": {"Vzz_1e21_V_per_m2": 2.86, "asymmetry": 0.13}, "C4": {"Vzz_1e21_V_per_m2": 2.88, "asymmetry": 0.1}, "C5": {"Vzz_1e21_V_per_m2": 2.97, "asymmetry": 0.52}, "C6": {"Vzz_1e21_V_per_m2": -3.09, "asymmetry": 0.09}, "C7": {"Vzz_1e21_V_per_m2": 3.04, "asymmetry": 0.19}, "C8": {"Vzz_1e21_V_per_m2": -2.44, "asymmetry": 0.07}, "C9": {"Vzz_1e21_V_per_m2": 2.91, "asymmetry": 0.2}, "C10": {"Vzz_1e21_V_per_m2": 2.04, "asymmetry": 0.92}, "H1": {"Vzz_1e21_V_per_m2": 2.87, "asymmetry": 0.06, "isotope": "2H", "quadrupole_coupling_size_MHz": 0.198, "highest_NQR_line_MHz": 0.152}, "H2": {"Vzz_1e21_V_per_m2": 2.56, "asymmetry": 0.01, "isotope": "2H", "quadrupole_coupling_size_MHz": 0.177, "highest_NQR_line_MHz": 0.133}, "H3": {"Vzz_1e21_V_per_m2": 2.78, "asymmetry": 0.08, "isotope": "2H", "quadrupole_coupling_size_MHz": 0.192, "highest_NQR_line_MHz": 0.148}, "H4": {"Vzz_1e21_V_per_m2": 2.86, "asymmetry": 0.07, "isotope": "2H", "quadrupole_coupling_size_MHz": 0.198, "highest_NQR_line_MHz": 0.152}, "H5": {"Vzz_1e21_V_per_m2": 2.89, "asymmetry": 0.07, "isotope": "2H", "quadrupole_coupling_size_MHz": 0.199, "highest_NQR_line_MHz": 0.153}, "H6": {"Vzz_1e21_V_per_m2": 2.91, "asymmetry": 0.07, "isotope": "2H", "quadrupole_coupling_size_MHz": 0.201, "highest_NQR_line_MHz": 0.154}, "H7": {"Vzz_1e21_V_per_m2": 2.78, "asymmetry": 0.07, "isotope": "2H", "quadrupole_coupling_size_MHz": 0.192, "highest_NQR_line_MHz": 0.148}, "N": {"Vzz_1e21_V_per_m2": -9.38, "asymmetry": 0.31, "Vzz_axis": "at 58° to its shortest bond (to C)", "isotope": "14N", "quadrupole_coupling_size_MHz": 4.64, "highest_NQR_line_MHz": 3.83}}}, "structure": {"cell": {"a": 6.265, "b": 7.34, "c": 8.389, "alpha": 79.94, "beta": 73.38, "gamma": 73.48}, "sites": [["C", "2i", 0.0118, 0.0813, 0.0348], ["C", "2i", 0.1394, 0.6619, 0.7885], ["C", "2i", 0.1706, 0.8125, 0.8514], ["C", "2i", 0.2184, 0.1372, 0.9909], ["C", "2i", 0.2332, 0.289, 0.0613], ["C", "2i", 0.2569, 0.6643, 0.3], ["C", "2i", 0.287, 0.0664, 0.4622], ["C", "2i", 0.3354, 0.763, 0.3577], ["C", "2i", 0.3649, 0.183, 0.5335], ["C", "2i", 0.4203, 0.8817, 0.4279], ["H", "2i", 0.1209, 0.1172, 0.4336], ["H", "2i", 0.1806, 0.5767, 0.2526], ["H", "2i", 0.2816, 0.5789, 0.7009], ["H", "2i", 0.26, 0.3251, 0.5595], ["H", "2i", 0.3367, 0.8456, 0.8086], ["H", "2i", 0.3685, 0.0651, 0.9027], ["H", "2i", 0.3936, 0.333, 0.0264], ["N", "2i", 0.059, 0.3893, 0.1706]], "relaxed_in": "r²SCAN+rVV10", "starting_structure": "a measured one from the Crystallography Open Database"}, "ground_state": {"method": "r²SCAN+rVV10", "program": "dft", "energy_above_hull_meV_per_atom": 304, "magnetic_order": "none"}, "notes_on_the_results": {"notes": ["By Löwdin's projections, N's p orbital along the axis of Vzz holds 1.60 electrons, and the two across it 1.15 each on average. These counts move charge from anions to cations, so they compare only between sites with like neighbours, and to about 0.03 electron. In our tests such counts followed large changes of a gradient, but not always those of about 10%.", "Where the asymmetry is near 1, Vzz's sign and axis say little.", "The remaining notes are on the crystal's structure and ground state.", "Its volume ends 7% smaller than in the measured structure from which it began. The calculation leaves out thermal and zero-point expansion."]}, "run_times": {"this_property": ["r²SCAN+rVV10 single point with electric field gradients (36 atoms, 120 k-points): 13 s on 16 vCPUs (AMD EPYC).", "r²SCAN+rVV10 single point (36 atoms, 120 k-points): 19 s on 16 vCPUs (AMD EPYC).", "Together these used 8.5 vCPU-minutes."]}}